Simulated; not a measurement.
{"formula": "Ag2Nb3TeSe6", "space_group": "Amm2", "property": "Bader charges", "method": {"name": "r²SCAN, with Bader's analysis of the density", "program": "our DFT code", "known_error": "In our tests on over 100 crystals, our DFT code's and VASP's mean charges of an element differed by 0.01 e in the median, and by about 0.3 e at most, in perchlorates, where our DFT code's match a calculation with all the electrons."}, "notes": ["A Bader charge is not an oxidation state: in a salt it's usually smaller, and in an alloy it also counts how the atoms share the space.", "Our own script averages the atoms' charges, and gives any maximum of the density on a bond between two like atoms of a non-metal or metalloid to those atoms.", "Electrons between the atoms, as in an electride, count as an atom's unless the density has a maximum there.", "The values leave out spin–orbit coupling."], "structure": {"cell": {"a": 8.651, "b": 10.362, "c": 6.003}, "sites": [["Ag", "4d", 0, 0.1656, 0], ["Nb", "2b", 0.5, 0, 0.0576], ["Nb", "4e", 0.5, 0.1709, 0.5702], ["Te", "2a", 0, 0, 0.3895], ["Se", "4c", 0.3179, 0, 0.3976], ["Se", "8f", 0.3039, 0.1668, 0.9]], "relaxed_in": "r²SCAN", "starting_structure": "a calculated one, made by putting other elements into a structure from the Materials Project or the Crystallography Open Database and relaxing it with the learned potential PET-OMat"}, "values": {"mean_charges_e": {"Ag": 0.31, "Nb": 1.4, "Te": 0.02, "Se": -0.81}, "mean_basin_volumes_Å3": {"Ag": 23.4, "Nb": 14.2, "Te": 33.5, "Se": 24.3}}, "ground_state": {"method": "r²SCAN", "program": "our DFT code", "energy_above_hull_meV_per_atom": 33, "magnetic_order": "none"}, "notes_on_the_results": {"notes": ["The remaining notes are on the crystal's structure and ground state.", "The ground state's Fermi level lies about 0.5 eV below a gap of about 0.4 eV, with 1 hole between them for every 12 atoms."]}, "run_times": {"this_property": ["Our DFT code, r²SCAN single point with Bader charges (12 atoms, 360 k-points): 24 s on 16 vCPUs (AMD EPYC)."]}}